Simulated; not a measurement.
{"formula": "Li2RhF6", "space_group": "P4_2/mnm", "property": "pair of antisites", "of": {"defect": "Li and Rh on each other's sites", "charge": 0}, "method": {"name": "r²SCAN supercell, relaxed in a fixed cell", "program": "dft", "known_error": "It wasn't checked against measurement; in our tests larger cells changed it by up to 0.52 eV, and may change it by more where the two atoms aren't neighbours or leave their sites."}, "notes": ["Two nearby atoms of unlike elements, from among Li and Rh, were exchanged in a ferromagnetic supercell of 90 atoms that repeats every 10.1 Å, and all atoms were relaxed in the fixed cell.", "This functional tends to spread holes that may really be localised, with a distortion and a deep level, and no starting structure was made to localise a single one.", "Only the neutral defect was calculated, though in a crystal with a gap a charged one may cost less.", "The remaining notes are on the crystal's structure and ground state.", "r²SCAN can choose the wrong magnetic order, or give one to a crystal that really has none."], "caution": "The crystal's structure or ground state is in some doubt; see the notes after the results.", "structure": {"cell": {"a": 4.609, "c": 9.041}, "sites": [["Li", "4e", 0, 0, 0.3335], ["Rh", "2a", 0, 0, 0], ["F", "4f", 0.2917, 0.2917, 0], ["F", "8j", 0.3042, 0.3042, 0.3401]], "relaxed_in": "r²SCAN", "starting_structure": "a measured one from the Crystallography Open Database"}, "values": {"energy_to_exchange_two_nearby_atoms_eV": 3.66}, "ground_state": {"method": "r²SCAN", "program": "dft", "energy_above_hull_meV_per_atom": 0, "magnetic_order": "ferromagnetic", "kind_of_order_is_decided_in_this_method": false}, "notes_on_the_results": {"notes": ["The pair is Li–Rh (3.02 Å), whose exchange takes 3.66 eV.", "The mean distance to the atoms that were nearest to each site goes from 2.01 to 1.96 Å with Rh on Li's site (6 F) and from 1.92 to 2.04 Å with Li on Rh's site (6 F, which end at 1.86 to 2.33 Å). The distances that shorten by 0.4 Å or more, to under 3.6 Å, are 1 Li–Li from 3.59 to 2.51 Å, 1 F–Li from 3.50 to 1.84 Å, 1 Li–Li from 3.59 to 2.61 Å, 1 Li–Li from 4.61 to 3.12 Å, 1 Li–Li from 3.59 to 3.12 Å, 1 F–Li from 3.50 to 2.79 Å and 2 more, which may include new bonds. One Li atom moves by 1.5 Å.", "The exchanged atoms' moments: Rh +0.2 μB, against +0.6 on its own site. Each is counted in a sphere whose size follows the atom's shortest bond, so part of a change can come from that. The crystal's gap in r²SCAN is 0.29 eV, and the swap leaves 1.0 holes in the valence band or near it.", "The swap is set against the supercell relaxed without it, which lies 0.07 eV under the undistorted crystal. A learned potential (PET-OMat) gave DFT its first guess, and found no other low minimum by pushing the atoms around this pair, leaving aside any in which it goes back.", "The remaining notes are on the crystal's structure and ground state.", "The magnetic order is undecided, since the lowest states are too close to rank with confidence.", "The gap depends on the order: in r²SCAN and on the same k-points, another state, with opposed spins and no net moment, has a gap that is 0.16 eV wider.", "Without a U, the gap in r²SCAN of a compound with moments on an open d shell can be several times too narrow.", "The ground state leaves out spin–orbit coupling, which is strong on Rh, and can change or remove the moments, and with them the order and any gap."]}, "run_times": {"this_property": ["The learned potential PET-OMat, relaxations of a supercell with an antisite pair (90 atoms, 1 defect position): 95 s on 16 vCPUs (AMD EPYC).", "r²SCAN relaxation in a fixed cell, 2 runs (90 atoms, 18 k-points, spin-polarised): 4.2 min (10 steps) and 7.4 min (15 steps) on 16 vCPUs (AMD EPYC).", "r²SCAN single point, 6 runs (spin-polarised): from 20 s (18 atoms, 240 k-points) to 5.4 min (90 atoms, 48 k-points) on 16 vCPUs (AMD EPYC), summing to 15 min.", "r²SCAN single point (18 atoms, 90 k-points, spin-polarised): 34 s on 4 vCPUs (AMD EPYC).", "Together these used 7.5 vCPU-hours.", "Its runs, timed or not, include those on the perfect crystal."]}}